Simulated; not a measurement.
{"formula": "Co16Ni13", "space_group": "I-43m", "property": "orbital make-up of the electronic states", "method": {"name": "r²SCAN, with Löwdin's projections of the states", "program": "our DFT code", "known_error": "In our tests on 61 crystals, our DFT code and VASP agreed within 0.05 eV on a centre and 1 point on a share nine times in ten, but another choice of orbitals often changes a share by 10 to 60% of itself, and typically moves a centre by 0.1 eV, or by 0.3 for an early metal's d and 0.7 for a metal's p."}, "notes": ["Our DFT code projects the states on free atoms' orbitals, made orthogonal by Löwdin's method, and our own script averages over energy, so counts and shares are approximate.", "A shell's centre is the mean energy of the middle 80% of its filled states, over all its element's atoms, and its marks are the means around their 10% and 90% points. Its count includes its share of the bonds, so a formally empty shell has one too.", "Energies are from the Fermi level, and states are counted down to −12 eV. A shell may have gaps between its marks, so its centre is a mean and needn't be a level. Weight in a distant band can pull a mark far out, and the centre too.", "Densities of states are of both spins, and are converged to about 5%, except beside narrow peaks and in dips. Those at the Fermi level are averaged over about 0.1 eV, so beside a steep edge they take in its tail.", "The rest of the states lies in shells that aren't named, such as most elements' outer s, or in no orbital, as between the atoms. Most metals' empty p shells aren't projected on, so their neighbours' counts and shares take in part of that weight.", "The remaining notes are on the crystal's structure and ground state.", "r²SCAN puts the magnetic metals Cr, Fe and Co too low in energy beside many of their compounds, so one that has been made can seem unstable, most of all where that element is among its competing phases.", "r²SCAN can give a metal moments that are too large, or that the real one lacks, and can choose the wrong order."], "values": {"filled_shells": {"Co 3d": {"electrons_per_atom": 7.7, "centre_eV": -3.05, "lower_mark_eV": -5.1, "upper_mark_eV": -1.0}, "Ni 3d": {"electrons_per_atom": 8.8, "centre_eV": -2.37, "lower_mark_eV": -4.4, "upper_mark_eV": -0.8}}, "states_at_the_fermi_level_per_eV_per_atom": 0.79, "mean_states_per_eV_per_atom_in_ranges_from_the_fermi_level": {"−1.5 to 0 eV": 1.21, "−0.3 to 0 eV": 1.02, "0 to 0.3 eV": 0.84, "0 to 1.5 eV": 1.01}, "shares_at_the_fermi_level_percent": {"Ni 3d": 45, "Co 3d": 44, "the rest": 11}, "states_at_the_fermi_level_per_eV_per_atom_of_its_element": {"Co 3d": 0.63, "Ni 3d": 0.79}}, "structure": {"cell": {"a": 8.563}, "sites": [["Co", "8c", 0.1778, 0.1778, 0.1778], ["Co", "24g", 0.0909, 0.0909, 0.7191], ["Ni", "2a", 0, 0, 0], ["Ni", "24g", 0.1419, 0.1419, 0.4598]], "relaxed_in": "r²SCAN", "starting_structure": "a calculated one from the Open Quantum Materials Database"}, "ground_state": {"method": "r²SCAN", "program": "our DFT code", "energy_above_hull_meV_per_atom": 98, "magnetic_order": "ferromagnetic"}, "notes_on_the_results": {"notes": ["Within 1.5 eV of the Fermi level the density of states, per eV and atom and averaged over about 0.1 eV, is highest (2.69) at the lower end of that range. Within 1.5 eV of the Fermi level it is lowest (0.42) at the upper end of that range."]}, "run_times": {"this_property": ["Our DFT code, r²SCAN single point with density of states (29 atoms, 6×6×6 k-mesh, 11×11×11 k-mesh for the density of states, spin-polarised): 5.9 min on 16 vCPUs (Intel Xeon)."]}}